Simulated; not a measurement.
{"formula": "Pb(SCN)2", "space_group": "C2/c", "property": "phonon spectrum", "method": {"name": "harmonic phonons by finite displacements in r²SCAN+rVV10", "program": "The DFT code for the forces and phonopy 4.13 for the interpolation, with our own scripts for the force constants and sums", "known_error": "In our tests of r²SCAN on insulators without moments, the highest optical frequency at Γ, without any longitudinal shift, was typically 1.3% from the measured one (91 crystals) and the entropy at 298 K 1.2% (62), with nine in ten within about 6 and 4%, but one soft polar mode was 30% too low."}, "notes": ["The force constants are from frozen waves at 6 distinct wavevectors, on a superlattice that is at least 11 Å across.", "The LO–TO splitting is from Born charges and ε∞ found by perturbation theory with r²SCAN.", "The optical frequencies at Γ are without the shift of the longitudinal modes.", "The sums over the modes are given whether or not the crystal survives to each temperature, and leave out anharmonicity and thermal expansion.", "An instability between the calculated wavevectors could be missed, as could a weak one to a uniform strain.", "The Debye temperature is that of a Debye spectrum with the same mean frequency, and can lie far from the usual one, which rests on the sound waves.", "The dispersion's lines are in the reciprocal axes of the conventional cell, and run from Γ up to the wave that doubles the primitive cell. A point with * is interpolated, which is least sure for the lowest branches, and can make a real mode imaginary. At ζ = 0 the longitudinal modes have their shift for that direction.", "Wavevectors q are in the reciprocal axes of the conventional cell.", "The vibrations are calculated without spin–orbit coupling, which can shift them with such heavy atoms.", "The remaining notes are on the crystal's structure and ground state.", "The gap in r²SCAN+rVV10 is typically 20 to 30% too narrow, by our tests.", "With spin–orbit coupling a gap in r²SCAN+rVV10 is usually too narrow, so it needn't be nearer the real one than the gap without."], "caution": "Some of these results are doubtful; see the notes after them.", "structure": {"cell": {"a": 9.692, "b": 6.537, "c": 8.105, "beta": 91.86}, "sites": [["Pb", "4e", 0, 0.0987, 0.25], ["C", "8f", 0.1191, 0.3643, 0.8973], ["N", "8f", 0.0568, 0.2215, 0.9438], ["S", "8f", 0.2063, 0.4422, 0.3309]], "relaxed_in": "r²SCAN+rVV10", "starting_structure": "a measured one from the Crystallography Open Database"}, "values": {"has_imaginary_modes": false, "highest_frequency_cm-1": 2109, "optical_frequencies_at_gamma_cm-1": [31, 44, 47, 74, 78, 80, 81, 90, 95, 102, 104, 124, 125, 133, 152, 155, 156, 159, 174, 195, 198, 204, 250, 471, 478, 480, 490, 491, 498, 499, 499, 805, 806, 808, 809, 2060, 2062, 2067, 2067], "highest_longitudinal_frequency_at_gamma_cm-1": 2109, "frequencies_at_zone_boundary_cm-1": {"q = (0, 0, 1/2)": [26, 26, 36, 36, 59, 59, 65, 65, 86, 86, 89, 89, 110, 110, 131, 131, 143, 143, 166, 166, 186, 186, 195, 195, 227, 227, 473, 473, 487, 487, 497, 497, 499, 499, 805, 805, 809, 809, 2059, 2059, 2074, 2074], "q = (1, 0, 0)": [30, 49, 51, 55, 58, 66, 70, 76, 81, 81, 106, 110, 125, 129, 137, 139, 146, 152, 156, 174, 177, 179, 182, 199, 200, 245, 472, 479, 482, 482, 491, 498, 498, 499, 803, 804, 807, 808, 2057, 2066, 2067, 2074], "q = (1/2, 1/2, 0)": [31, 34, 42, 51, 58, 67, 74, 76, 81, 85, 94, 109, 113, 117, 127, 127, 149, 152, 160, 164, 173, 178, 185, 199, 208, 246, 472, 475, 483, 486, 494, 495, 495, 503, 805, 806, 806, 808, 2057, 2062, 2065, 2103], "q = (1/2, 1/2, 1/2)": [35, 36, 48, 51, 58, 62, 67, 70, 82, 88, 99, 104, 110, 121, 124, 142, 143, 156, 162, 167, 178, 192, 195, 197, 210, 213, 471, 479, 481, 485, 494, 494, 498, 498, 806, 806, 807, 807, 2058, 2064, 2070, 2091], "q = (1, 0, 1/2)": [51, 51, 52, 52, 57, 57, 72, 72, 77, 77, 111, 111, 124, 124, 138, 138, 154, 154, 171, 171, 180, 180, 194, 194, 216, 216, 475, 475, 482, 482, 494, 494, 498, 498, 804, 804, 807, 807, 2065, 2065, 2066, 2066]}, "dispersion_cm-1": {"(ζ, 0, 0)": {"ζ = 0": [0, 0, 0, 31, 44, 47, 78, 80, 81, 90, 93, 95, 104, 124, 125, 133, 142, 152, 155, 156, 159, 185, 195, 198, 204, 250, 471, 478, 480, 490, 491, 498, 499, 499, 805, 806, 808, 809, 2060, 2062, 2067, 2084], "ζ = 1/2*": [20, 29, 46, 47, 50, 55, 73, 77, 78, 80, 99, 102, 108, 130, 133, 142, 145, 154, 156, 158, 164, 187, 194, 196, 202, 247, 474, 475, 481, 487, 492, 498, 498, 499, 804, 805, 808, 809, 2059, 2061, 2066, 2081], "ζ = 1": [30, 49, 51, 55, 58, 66, 70, 76, 81, 81, 106, 110, 125, 129, 137, 139, 146, 152, 156, 174, 177, 179, 182, 199, 200, 245, 472, 479, 482, 482, 491, 498, 498, 499, 803, 804, 807, 808, 2057, 2066, 2067, 2074]}, "(0, ζ, 0)": {"ζ = 0": [0, 0, 0, 31, 44, 47, 74, 79, 80, 81, 90, 102, 104, 123, 125, 133, 152, 155, 156, 159, 168, 174, 195, 199, 204, 258, 471, 478, 480, 490, 491, 498, 499, 499, 806, 806, 808, 809, 2060, 2062, 2067, 2109], "ζ = 1/2*": [31, 47, 51, 54, 54, 59, 70, 77, 78, 82, 90, 117, 121, 122, 127, 137, 137, 144, 165, 166, 174, 176, 176, 202, 205, 249, 471, 478, 481, 487, 494, 494, 495, 503, 804, 807, 807, 808, 2059, 2063, 2065, 2102], "ζ = 1": [30, 49, 51, 55, 58, 66, 70, 76, 81, 81, 106, 110, 125, 129, 137, 139, 146, 152, 156, 174, 177, 179, 182, 199, 200, 245, 472, 479, 482, 482, 491, 498, 498, 499, 803, 804, 807, 808, 2057, 2066, 2067, 2074]}, "(0, 0, ζ)": {"ζ = 0": [0, 0, 0, 31, 47, 48, 78, 80, 81, 84, 90, 95, 104, 124, 125, 133, 142, 152, 156, 159, 174, 195, 198, 203, 204, 250, 471, 478, 480, 490, 498, 498, 499, 499, 805, 806, 808, 809, 2060, 2062, 2067, 2078], "ζ = 1/4*": [16, 20, 31, 35, 44, 52, 72, 78, 81, 86, 89, 96, 104, 119, 125, 136, 139, 152, 160, 161, 179, 192, 197, 199, 212, 243, 472, 475, 483, 489, 497, 498, 499, 499, 805, 805, 809, 809, 2059, 2060, 2069, 2077], "ζ = 1/2": [26, 26, 36, 36, 59, 59, 65, 65, 86, 86, 89, 89, 110, 110, 131, 131, 143, 143, 166, 166, 186, 186, 195, 195, 227, 227, 473, 473, 487, 487, 497, 497, 499, 499, 805, 805, 809, 809, 2059, 2059, 2074, 2074]}}, "density_of_states": {"bin_width_cm-1": 200, "percent_of_modes": [57, 5, 19, 0, 10, 0, 0, 0, 0, 0, 10]}, "mean_frequency_cm-1": 441, "mean_frequency_by_element_cm-1": {"Pb": 60, "C": 745, "N": 538, "S": 230}, "debye_temperature_of_the_mean_frequency_K": 845, "widest_gap_cm-1": 1247, "branch_groups": [{"branches": 26, "range_cm-1": [0, 258], "kinetic_energy_percent": {"S": 38, "N": 27, "Pb": 23, "C": 12}}, {"branches": 8, "range_cm-1": [471, 503], "kinetic_energy_percent": {"C": 71, "N": 23}}, {"branches": 4, "range_cm-1": [802, 810], "kinetic_energy_percent": {"S": 42, "N": 39, "C": 19}}, {"branches": 4, "range_cm-1": [2057, 2109], "kinetic_energy_percent": {"C": 61, "N": 38}}], "zero_point_energy_meV_per_atom": 82.0, "vibrational_free_energy_meV_per_atom": {"50 K": 81, "100 K": 77, "200 K": 60, "298 K": 34, "600 K": -79, "1000 K": -281}, "vibrational_entropy_J_per_K_mol_atoms": {"50 K": 4.7, "100 K": 11.4, "200 K": 21.3, "298 K": 28.3, "600 K": 42.5, "1000 K": 54.1}, "isochoric_heat_capacity_J_per_K_mol_atoms": {"50 K": 7.1, "100 K": 12.1, "200 K": 16.5, "298 K": 18.8, "600 K": 21.7, "1000 K": 23.3}, "isochoric_specific_heat_at_298_K_J_per_g_K": 0.406, "mean_on_site_force_constant_N_per_m": {"Pb": 56, "C": 735, "N": 563, "S": 225}, "rms_displacement_along_one_axis_at_298_K_Å": {"Pb": 0.14, "C": 0.136, "N": 0.152, "S": 0.171}, "rms_displacement_along_one_axis_at_0_K_Å": {"Pb": 0.041, "C": 0.068, "N": 0.075, "S": 0.069}, "rms_displacement_by_axis_at_298_K_Å": {"Pb": {"a": 0.138, "b": 0.146, "c": 0.136}, "C": {"a": 0.135, "b": 0.142, "c": 0.131}, "N": {"a": 0.164, "b": 0.152, "c": 0.138}, "S": {"a": 0.133, "b": 0.155, "c": 0.213}}}, "measured": ["Measured: highest zone-centre phonon 2034 cm⁻¹ (powder, 295 K, Raman)."], "ground_state": {"method": "r²SCAN+rVV10", "program": "dft", "energy_above_hull_meV_per_atom": 250, "magnetic_order": "none"}, "notes_on_the_results": {"notes": ["The zone's boundary is listed only where a wave doubles the cell. The softest mode there has 84% of its kinetic energy on Pb and 11% on S, and moves the atoms mostly along a. Pb moves furthest.", "The displacements are rough, since they rest on long waves that slide layers, chains or molecules past one another."]}, "run_times": {"this_property": ["r²SCAN+rVV10 single point (14 atoms, 64 k-points): 19 s on 4 vCPUs (Intel Xeon).", "r²SCAN+rVV10 single point, 97 runs: from 6 s (14 atoms, 64 k-points) to 29 s (28 atoms, 32 k-points) on 16 vCPUs, summing to 25 min.", "r²SCAN DFPT permittivity and Born charges with their ground state (14 atoms, 60 k-points, further k-points of its own for the field's response): 21 s on 16 vCPUs (Intel Xeon).", "phonopy, phonon spectrum and thermal properties from given force constants (14 atoms): 7 s on 4 vCPUs (Intel Xeon).", "phonopy, phonon density of states from given force constants (14 atoms): 3 s on 4 vCPUs (Intel Xeon).", "phonopy, phonon dispersion from given force constants (14 atoms): 1 s on 4 vCPUs (Intel Xeon).", "Together these used 6.8 vCPU-hours."]}}